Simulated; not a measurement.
{"material": "amorphous Si₄₉Al₂₂B₂₁Zn₈ oxide", "nominal_atomic_percent": {"Al": 8.13, "B": 7.76, "O": 63.03, "Si": 18.11, "Zn": 2.96}, "how_its_cells_were_made": "The learned potential PET-MAD-S 1.6 cooled 6 melts of about 100 atoms (starting temperature 4300 to 4500 K) at 120 K/ps, with its pressure corrected to DFT's, to 45% of their starting temperature, and then to 300 K in a few ps. VASP, in r²SCAN+rVV10 without spin, then relaxed each glass's atoms and volume at 0 K. Springs kept the hot anions from pairing. So fast a quench leaves more disorder than a real glass has, and the composition may really crystallise or unmix.", "cell": "Number 3 of 6. One cell's values scatter about the glass's.", "atoms_in_the_cell": {"Al": 8, "B": 8, "O": 63, "Si": 18, "Zn": 3}, "structure": {"method": "A learned potential's quench, last relaxed in r²SCAN+rVV10 by our DFT code.", "cubic_cell_side_angstrom": 10.968, "positions_angstrom": {"Al": [[1.02, 4.26, 1.67], [8.9, 6.52, 4.86], [1.8, 1.7, 10.83], [2.5, 9.59, 3.15], [4.39, 8.07, 0.95], [3.91, 1.13, 6.67], [5.08, 4.71, 2.49], [9.17, 5.1, 0.44]], "B": [[6.55, 6.97, 3.94], [5.64, 7.87, 5.99], [7.09, 0.82, 0.23], [6.79, 6.56, 1.57], [1.24, 5.09, 4.33], [0.97, 6.81, 8.55], [3.81, 10.78, 1.14], [8.8, 9.88, 10.93]], "O": [[5.5, 7.24, 4.76], [9.66, 5.41, 3.78], [3.68, 5.52, 2.85], [3.59, 1.04, 0.51], [7.68, 5.82, 0.94], [2.48, 9.68, 4.87], [0.61, 0.59, 4.62], [7.26, 1.21, 1.53], [2.8, 1.8, 9.3], [1.6, 6.44, 4.11], [3.12, 8.02, 2.4], [6.33, 5.98, 2.88], [9.19, 3.95, 10.13], [4.98, 2.97, 2.8], [7.17, 0.42, 6.99], [4.72, 10.88, 7.75], [1.45, 6.1, 1.46], [8.81, 2.0, 8.42], [6.03, 1.37, 10.54], [4.22, 9.74, 0.3], [9.02, 9.12, 7.61], [1.37, 6.03, 7.51], [10.31, 2.85, 4.17], [10.0, 7.38, 5.88], [7.75, 7.53, 3.98], [0.91, 9.8, 2.51], [7.71, 5.48, 5.59], [9.77, 10.07, 0.88], [10.18, 4.1, 1.68], [0.17, 7.88, 8.32], [5.07, 4.44, 0.7], [7.86, 10.84, 10.62], [0.93, 8.53, 0.29], [8.71, 8.72, 10.2], [7.76, 2.88, 6.21], [10.44, 4.04, 7.78], [3.65, 4.4, 9.47], [1.1, 0.17, 0.2], [5.66, 6.06, 9.58], [5.9, 9.21, 6.05], [5.48, 7.13, 7.13], [3.75, 6.68, 0.13], [3.68, 10.64, 2.46], [2.17, 0.57, 6.74], [4.38, 2.59, 7.52], [5.69, 3.78, 5.05], [9.08, 0.74, 3.48], [6.62, 1.39, 4.05], [6.38, 4.67, 7.57], [8.11, 3.23, 2.93], [9.6, 1.1, 6.1], [0.81, 4.61, 5.53], [4.25, 1.47, 5.03], [6.07, 7.65, 1.23], [1.39, 4.22, 3.33], [7.77, 6.94, 8.42], [1.96, 3.47, 7.6], [0.2, 2.14, 9.49], [10.19, 6.45, 0.25], [1.81, 3.21, 0.64], [1.39, 6.44, 9.79], [0.33, 9.69, 6.47], [6.64, 9.33, 8.61]], "Si": [[0.85, 4.58, 7.1], [1.39, 10.55, 5.63], [8.05, 8.5, 8.75], [6.34, 6.19, 8.14], [9.56, 3.93, 3.23], [6.16, 10.19, 7.33], [4.49, 5.41, 10.45], [3.3, 3.18, 8.51], [0.7, 6.97, 0.19], [10.37, 8.46, 6.98], [7.8, 1.61, 2.99], [10.15, 1.3, 4.58], [6.89, 4.23, 6.1], [8.3, 1.58, 6.96], [9.89, 3.07, 9.02], [0.42, 9.92, 1.0], [5.34, 2.36, 4.29], [2.49, 6.54, 2.75]], "Zn": [[4.95, 2.43, 0.87], [4.55, 0.37, 9.7], [1.12, 1.45, 8.03]]}}, "density": {"method": "The volume that VASP's r²SCAN+rVV10 gave after the learned potential's quench.", "known_error": "It was 4% from the measured density (root mean square) in 45 oxide glasses and dense films.", "g_per_cm3": 2.53}, "thermal_conductivity": {"method": "Calculated by the harmonic theory of Allen and Feldman, in r²SCAN+rVV10 without spin, by our plane-wave PAW DFT code. That relaxed the cell's atoms again at its volume, to 0.003 eV/Å, and found its force constants by perturbation theory, at 500 eV and Γ. They were interpolated to 4×4×4 wavevectors, with the long-ranged forces of the Born charges. A mode's diffusivity sums its couplings to the others by the heat flux, and we gave that sum's delta function a Gaussian's standard deviation of 1.6 meV, which is four spacings of the lower half of the modes. The modes have Bose–Einstein statistics, and the structure is frozen at every temperature. Anharmonicity, the long free paths of sound waves, any electrons' heat and a film's interfaces are left out.", "known_error": "It usually reads low, and it failed its check on films. For about 55 bulk oxide glasses at room temperature, it gave a median 0.8 of the measured value, and 0.65 to 1.1 for eight in ten. About a quarter of those were measured as diffusivities, which we multiplied by our own heat capacities. For 19 oxide and nitride films the median was 0.8 too, but that range was 0.5 to 1.6, and it predicted the changes between one laboratory's films no better than assuming none. In–Zn and In–Ga–Zn oxides read 0.45 to 0.75, and no oxide of Hf or Zr could be checked. Other temperatures are nearly unchecked, and the cold values can be much lower still, as Si₃N₄'s was at 100 K.", "at_300_k_w_per_m_k": 0.88, "along_x_y_and_z_at_300_k_w_per_m_k": [0.759, 0.939, 0.94], "by_temperature_w_per_m_k": {"100 K": 0.432, "150 K": 0.606, "200 K": 0.727, "250 K": 0.815, "300 K": 0.88, "400 K": 0.968, "500 K": 1.02, "600 K": 1.06}}, "dielectric_response": {"method": "Perturbation theory in r²SCAN+rVV10 by our DFT code, on a shifted 2×2×2 mesh, with the ions' part from the harmonic modes at Γ. One soft mode can dominate that part in a cell.", "known_error": "These weren't themselves checked against measurements. In 356 oxide cells both constants were a median 2% above those of a method in VASP, whose static constant erred by about 25% against measured oxides. That one was 1.6 to 1.8 times too high for five of nine films with much La or Zr, and only 0.4 to 0.6 of the four highest measured constants, those of Nb₂O₅, SrTa₂O₆, LaLuO₃ and a bismuth borate.", "electronic_dielectric_constant": 2.36, "static_dielectric_constant": 5.58, "mean_born_charges_e": {"Al": 2.72, "B": 2.21, "O": -1.64, "Si": 3.23, "Zn": 2.01}}, "run_times": ["r²SCAN+rVV10 relaxation, perturbation theory with a field and Allen–Feldman sums in our DFT code (100 atoms): 433 s on 16 vCPUs (AMD EPYC)."]}